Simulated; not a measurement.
{"formula": "PbCl2", "space_group": "Pnma", "property": "the gap in a hybrid made for molecules, with unscreened exchange at long range", "method": {"name": "a long-range corrected hybrid, starting from the crystal as relaxed in r²SCAN+rVV10", "program": "dft", "settings": {"hybrid": "LC-wPBE"}, "run_in": "LC-ωPBE", "as_run": ["The DFT code calculated the crystal as relaxed in r²SCAN+rVV10, with no atom moved, in LC-ωPBE, which has no exact exchange at short range and 100% at long range, on PBE."], "in_general": "CAM-B3LYP (Yanai et al., 2004) and LC-ωPBE (Vydrov and Scuseria, 2006) lack a crystal's screening. Spin–orbit coupling and zero-point motion are left out. Allowing for those, in our tests CAM-B3LYP's gaps were 1 to 3 eV too wide in semiconductors and main-group oxides, and LC-ωPBE's 4 to 5, reaching 5 and 7 with partly filled d shells. CAM-B3LYP was within about 1 eV in alkali halides and alkaline-earth fluorides. The DFT code gives the levels and the moments. Our own scripts find the band edges, taking levels between the k-mesh's points from a like hybrid of shorter range.", "caveats": ["Spin–orbit coupling, which is left out, may narrow this gap. In our tests on 186 insulators with lead, pooled over methods from PBE and r²SCAN to hybrids and G₀W₀, it took 0.3 eV off the gap in the median, and up to 1.4."]}, "notes": ["The DFT code calculated the crystal as relaxed in r²SCAN+rVV10, with no atom moved, in LC-ωPBE, which has no exact exchange at short range and 100% at long range, on PBE."], "values": {"band_gap_by_LC-ωPBE_in_eV": 9.65}, "structure": {"cell": {"a": 7.565, "b": 4.52, "c": 9.05}, "sites": [["Pb", "4c", 0.2382, 0.25, 0.0966], ["Cl", "4c", 0.0208, 0.25, 0.8382], ["Cl", "4c", 0.1422, 0.25, 0.4247]], "relaxed_in": "r²SCAN+rVV10", "starting_structure": "a measured one from the Crystallography Open Database"}, "notes_on_the_results": {"notes": ["Band gap (LC-ωPBE): 9.65 eV, indirect, from the zone-boundary point k = (0, 0.5, 0) to a point near k = (0.36, 0.26, 0.02). The least direct gap is 9.85 eV, at a point near k = (0.33, 0.31, 0). Spin–orbit coupling, which is left out, may narrow this gap. In our tests on 186 insulators with lead, pooled over methods from PBE and r²SCAN to hybrids and G₀W₀, it took 0.3 eV off the gap in the median, and up to 1.4. r²SCAN+rVV10's own gap is 4.25 eV, and its least direct gap is 4.38 eV. Here k is in the reciprocal axes of the conventional cell."]}, "run_times": {"this_calculation": ["LC-ωPBE single point (12 atoms, 16 k-points): 69 s on 16 vCPUs (Intel Xeon).", "The DFT code, double-range-separated hybrid single point with band energies (12 atoms, 16 k-points, bands at 9 k-points): 1.8 min on 16 vCPUs (AMD EPYC).", "Together these used 47 vCPU-minutes."]}}